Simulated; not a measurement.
{"formula": "Cs3ZrF7", "space_group": "Cm", "property": "orbital make-up of the electronic states", "method": {"name": "r²SCAN, with Löwdin's projections of the states", "program": "our DFT code", "known_error": "In our tests on 61 crystals, our DFT code and VASP agreed within 0.05 eV on a centre and 1 point on a share nine times in ten, but another choice of orbitals often changes a share by 10 to 60% of itself, and typically moves a centre by 0.1 eV, or by 0.3 for an early metal's d and 0.7 for a metal's p."}, "notes": ["Our DFT code projects the states on free atoms' orbitals, made orthogonal by Löwdin's method, and our own script averages over energy, so counts and shares are approximate.", "A shell's centre is the mean energy of the middle 80% of its filled states, over all its element's atoms, and its marks are the means around their 10% and 90% points. Its count includes its share of the bonds, so a formally empty shell has one too.", "What a shell has below the lowest energy that is counted, as in the 2s bands of N, O and F, is left out, so its count can be short.", "Energies are from the valence-band top, and states are counted down to −12 eV, or −17 for Cs 5p. A shell may have gaps between its marks, so its centre is a mean and needn't be a level. Weight in a distant band can pull a mark far out, and the centre too.", "The shares of the highest filled and the lowest empty state are means over any states that are degenerate with them. Those within 0.3 eV can differ, since a flatter band nearby can outweigh that state.", "The rest of the states lies in shells that aren't named, such as most elements' outer s, or in no orbital, as between the atoms. At the lowest empty state it is so large that the named shells are a poor description. Most metals' empty p shells aren't projected on, so their neighbours' counts and shares take in part of that weight.", "The empty d shell of Cs isn't projected on, so the other atoms' shares take in part of that weight.", "These states are calculated without spin–orbit coupling, which would split Cs 5p.", "The remaining notes are on the crystal's structure and ground state.", "The gap of a halide in r²SCAN is typically 25 to 35% too narrow, by our tests."], "values": {"filled_shells": {"Cs 5p": {"electrons_per_atom": 5.9, "centre_eV": -5.31, "lower_mark_eV": -5.7, "upper_mark_eV": -4.2}, "Zr 4d": {"electrons_per_atom": 1.5, "centre_eV": -2.78, "lower_mark_eV": -3.7, "upper_mark_eV": -2.4}, "F 2p": {"electrons_per_atom": 5.7, "centre_eV": -1.71, "lower_mark_eV": -3.0, "upper_mark_eV": -0.5}}, "shares_within_0.3_eV_of_the_valence_band_top_percent": {"F 2p": 99, "the rest": 1}, "shares_within_0.3_eV_of_the_conduction_band_bottom_percent": {"Zr 4d": 76, "F 2p": 13, "the rest": 11}, "shares_of_the_highest_filled_state_percent": {"F 2p": 99, "the rest": 1}, "shares_of_the_lowest_empty_state_percent": {"Zr 4d": 2, "the rest": 98}}, "structure": {"cell": {"a": 9.739, "b": 9.192, "c": 7.174, "beta": 131.11}, "sites": [["Cs", "2a", 0, 0, 0], ["Cs", "4b", 0.0069, 0.2595, 0.5428], ["Zr", "2a", 0.54, 0, 0.0859], ["F", "2a", 0.3715, 0, 0.164], ["F", "2a", 0.7038, 0, 1.0018], ["F", "2a", 0.7894, 0, 0.4603], ["F", "4b", 0.1, 0.2862, 0.2191], ["F", "4b", 0.3664, 0.1358, 0.7836]], "relaxed_in": "r²SCAN", "starting_structure": "a calculated one from the Alexandria database"}, "ground_state": {"method": "r²SCAN", "program": "our DFT code", "energy_above_hull_meV_per_atom": 7, "magnetic_order": "none"}, "notes_on_the_results": {"notes": ["The highest energy at which Cs 5p holds most of the states is −4.98 eV, and the next band begins 1.50 eV above that."]}, "run_times": {"this_property": ["Our DFT code, r²SCAN single point with density of states (11 atoms, 5×5×5 k-mesh, 10×10×10 k-mesh for the density of states): 95 s on 16 vCPUs (Intel Xeon)."]}}